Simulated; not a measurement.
{"formula": "NaMnSi2O6", "space_group": "C2/c", "property": "refractive index and optical absorption", "method": {"name": "r²SCAN+U by independent particles, moved to HSE06's gap, without excitons, local fields, phonons or spin–orbit coupling", "program": "dft", "known_error": "We have no test on magnets, and in our tests on 54 other crystals with direct gaps over 1.2 eV, it missed the refractive index measured below the gap by 3% on average."}, "notes": ["The onsets share the error of HSE06's gap. In our tests on 44 magnetic insulators of 3d metals, HSE06 missed the measured gap, mostly an edge of absorption, by 0.7 eV on average, and was usually too wide.", "The remaining notes are on the crystal's structure and ground state.", "In our tests on oxides, the gap in r²SCAN with a U missed measured ones by 0.5 eV on average, and was about as often too wide as too narrow.", "r²SCAN+U can choose the wrong magnetic order, or give one to a crystal that really has none."], "caution": "Some of these results are doubtful; see the notes after them.", "values": {"refractive_index_at_long_wavelengths": 1.75, "electronic_permittivity": 3.08, "refractive_index_at_589_nm": 1.79, "refractive_index_at_589_nm_by_polarisation": {"nearly perpendicular to the ab plane": 1.69, "at 8° from a": 1.84, "along b": 1.84}, "birefringence_at_long_wavelengths": 0.136, "birefringence_at_589_nm": 0.16, "abbe_number": 25, "onset_of_direct_absorption_at_1_per_μm_eV": 3.26, "onset_above_band_gap_eV": 0.31, "onset_of_direct_absorption_at_10_per_μm_eV": 3.81, "direct_absorption_at_589_nm_per_μm": 0, "efficiency_of_an_ideal_solar_cell_0.5_μm_thick_by_direct_absorption_percent": 3.2}, "measured": ["Measured: refractive index 1.75 (namansilite (pyroxene), at 589 nm, least principal value, natural mineral).", "Measured: refractive index 1.795 (namansilite (pyroxene), at 589 nm, middle principal value, natural mineral).", "Measured: refractive index 1.835 (namansilite (pyroxene), at 589 nm, greatest principal value, natural mineral)."], "structure": {"cell": {"a": 9.523, "b": 8.618, "c": 5.369, "beta": 105.1}, "sites": [["Na", "4e", 0, 0.2022, 0.25], ["Mn", "4e", 0, 0.5937, 0.25], ["Si", "8f", 0.2055, 0.0885, 0.7522], ["O", "8f", 0.1183, 0.4234, 0.1636], ["O", "8f", 0.1387, 0.2596, 0.695], ["O", "8f", 0.1435, 0.0082, 0.98]], "relaxed_in": "r²SCAN+U (U = 1.7 eV on Mn)", "starting_structure": "a measured one from the Crystallography Open Database"}, "ground_state": {"method": "r²SCAN+U", "program": "dft", "energy_above_hull_meV_per_atom": 0, "magnetic_order": "ferromagnetic"}, "notes_on_the_results": {"notes": ["Every transition is moved up by 1.62 eV, which makes the least direct gap 2.95 eV, as in HSE06. That is also its band gap.", "The transition across r²SCAN+U's least direct gap, at Γ, is weak: its Kane energy 2|p|²/m is 0.04 eV, as a mean over polarisations. No transition at that point up to 3.0 eV higher has a mean Kane energy of 1 eV.", "Direct absorption that is under 1 per μm, but can still matter in a thick piece, begins at the least direct gap of 2.95 eV.", "Some polarisation reaches 1 per μm at 2.99 eV, and at 3.32 eV all of them do, a spread of 0.34 eV. The first polarisation lies nearly perpendicular to the ab plane and the last along a, 86° apart.", "Up to 10 eV, the mean ε₂, smoothed, has peaks of 0.69 at 3.8 eV, 1.3 at 4.9 eV and 2.1 at 7.2 eV.", "Sunlight (AM1.5G) offers 2.2 mA/cm² above the band gap of 2.95 eV, of which a film 500 nm thick on a mirror, with no reflection at its front, absorbs 1.3. With only the radiative loss of a perfect absorber with that gap, a film's efficiency would be 3.2%. That is as uncertain as the absorption near the edge.", "The shift exceeds the gap that it corrects, so the strength of the absorption near the edge is uncertain. Where that absorption is strong, the index is uncertain too, even at long wavelengths. In a magnet one shift for all transitions is crude, and those within an ion's own shell, which colour many such crystals, are missing."]}, "run_times": {"this_property": ["HSE06 single point with band energies (20 atoms, 36 k-points, bands at 5 k-points, spin-polarised): 37 s on 16 vCPUs (AMD EPYC).", "r²SCAN+U single point with independent-particle optics, 2 runs (20 atoms, 256 k-points, spin-polarised): 44 s (1 k-point for the optics, 35 empty bands) and 14 min (61 empty bands) on 16 vCPUs (AMD EPYC).", "Together these used 4.2 vCPU-hours."]}}